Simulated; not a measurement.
{"formula": "Y2Au2Ga3", "space_group": "C2/m", "property": "orbital make-up of the electronic states", "method": {"name": "r²SCAN, with Löwdin's projections of the states", "program": "our DFT code", "known_error": "In our tests on 61 crystals, our DFT code and VASP agreed within 0.05 eV on a centre and 1 point on a share nine times in ten, but another choice of orbitals often changes a share by 10 to 60% of itself, and typically moves a centre by 0.1 eV, or by 0.3 for an early metal's d and 0.7 for a metal's p."}, "notes": ["Our DFT code projects the states on free atoms' orbitals, made orthogonal by Löwdin's method, and our own script averages over energy, so counts and shares are approximate.", "A shell's centre is the mean energy of the middle 80% of its filled states, over all its element's atoms, and its marks are the means around their 10% and 90% points. Its count includes its share of the bonds, so a formally empty shell has one too.", "Energies are from the Fermi level, and states are counted down to −12 eV, or −17 for Y 4d, Ga 4s and Ga 4p. A shell may have gaps between its marks, so its centre is a mean and needn't be a level. Weight in a distant band can pull a mark far out, and the centre too.", "Densities of states are of both spins, and are converged to about 5%, except beside narrow peaks and in dips. Those at the Fermi level are averaged over about 0.1 eV, so beside a steep edge they take in its tail.", "The rest of the states lies in shells that aren't named, such as most elements' outer s, or in no orbital, as between the atoms. Most metals' empty p shells aren't projected on, so their neighbours' counts and shares take in part of that weight.", "The d shell of Y is wide enough to take in part of the neighbours' states, so its weight in the filled states and at the Fermi level can be too high.", "These states are calculated without spin–orbit coupling, which would split Au 5d."], "values": {"filled_shells": {"Y 4d": {"electrons_per_atom": 2.1, "centre_eV": -2.38, "lower_mark_eV": -6.7, "upper_mark_eV": -0.3}, "Au 5d": {"electrons_per_atom": 9.5, "centre_eV": -5.26, "lower_mark_eV": -6.1, "upper_mark_eV": -4.0}, "Ga 4s": {"electrons_per_atom": 1.1, "centre_eV": -6.9, "lower_mark_eV": -9.5, "upper_mark_eV": -2.1}, "Ga 4p": {"electrons_per_atom": 2.4, "centre_eV": -3.25, "lower_mark_eV": -7.4, "upper_mark_eV": -0.6}}, "states_at_the_fermi_level_per_eV_per_atom": 0.3, "mean_states_per_eV_per_atom_in_ranges_from_the_fermi_level": {"−1.5 to 0 eV": 0.51, "−0.3 to 0 eV": 0.36, "0 to 0.3 eV": 0.34, "0 to 1.5 eV": 0.39}, "shares_at_the_fermi_level_percent": {"Y 4d": 45, "Ga 4p": 35, "Au 5d": 7, "Ga 4s": 4, "the rest": 10}, "states_at_the_fermi_level_per_eV_per_atom_of_its_element": {"Y 4d": 0.47, "Au 5d": 0.077, "Ga 4s": 0.028, "Ga 4p": 0.24}}, "structure": {"cell": {"a": 10.517, "b": 4.342, "c": 6.64, "beta": 113.4}, "sites": [["Y", "4i", 0.3522, 0, 0.223], ["Au", "4i", 0.345, 0, 0.7546], ["Ga", "2a", 0, 0, 0], ["Ga", "4i", 0.0949, 0, 0.4268]], "relaxed_in": "r²SCAN", "starting_structure": "a calculated one from the Alexandria database"}, "ground_state": {"method": "r²SCAN", "program": "our DFT code", "energy_above_hull_meV_per_atom": 69, "magnetic_order": "none"}, "notes_on_the_results": {"notes": ["Within 1.5 eV of the Fermi level the density of states, per eV and atom and averaged over about 0.1 eV, is highest (0.68) at −0.90 eV. It stays above half of that from −1.88 to −0.12 eV, which reaches beyond those 1.5 eV. Within 1.5 eV of the Fermi level it is lowest (0.30) at +0.05 eV."]}, "run_times": {"this_property": ["Our DFT code, r²SCAN single point with density of states (7 atoms, 486 k-points, 3,179-point k-mesh for the density of states): 46 s on 16 vCPUs (Intel Xeon)."]}}